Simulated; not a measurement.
{"formula": "Ba3P2S8", "space_group": "R-3m", "property": "refractive index and optical absorption", "method": {"name": "r²SCAN+rVV10 by independent particles, moved to HSE06's gap, without excitons, local fields, phonons or spin–orbit coupling", "program": "dft", "known_error": "In our tests on 54 crystals with direct gaps over 1.2 eV, it missed the refractive index measured below the gap by 3% on average, while Abbe numbers were about a quarter too high, and absorption near the edge was often only half the measured."}, "notes": ["The onsets share the error of HSE06's gap. In our tests on 150 semiconductors to which it gave 1 to 4 eV, HSE06 missed the measured gap by 0.3 eV on average, and was up to about 1 eV too narrow in ionic ones.", "The remaining notes are on the crystal's structure and ground state.", "The gap in r²SCAN+rVV10 is typically 20 to 30% too narrow, by our tests."], "caution": "The crystal's structure or ground state is in some doubt; see the notes after the results.", "structure": {"cell": {"a": 6.585, "c": 26.016}, "sites": [["Ba", "3a", 0, 0, 0], ["Ba", "6c", 0, 0, 0.2129], ["P", "6c", 0, 0, 0.4093], ["S", "6c", 0, 0, 0.3316], ["S", "18h", 0.1644, 0.8356, 0.1019]], "relaxed_in": "r²SCAN+rVV10", "starting_structure": "a calculated one from the Open Quantum Materials Database"}, "values": {"refractive_index_at_long_wavelengths": 2.28, "electronic_permittivity": 5.22, "refractive_index_at_589_nm": 2.39, "refractive_index_at_589_nm_by_polarisation": {"across c": 2.4, "along c": 2.36}, "birefringence_at_long_wavelengths": 0.027, "birefringence_at_589_nm": 0.037, "abbe_number": null, "onset_of_direct_absorption_at_1_per_μm_eV": 3.19, "onset_above_band_gap_eV": 0.49, "onset_of_direct_absorption_at_10_per_μm_eV": 4.02, "direct_absorption_at_589_nm_per_μm": 0, "efficiency_of_an_ideal_solar_cell_0.5_μm_thick_by_direct_absorption_percent": 3.0}, "ground_state": {"method": "r²SCAN+rVV10", "program": "dft", "energy_above_hull_meV_per_atom": 41, "magnetic_order": "none"}, "notes_on_the_results": {"notes": ["Every transition is moved up by 0.64 eV, which makes the least direct gap 2.70 eV, as in HSE06. That is also its band gap.", "The transition across r²SCAN+rVV10's least direct gap, at Γ, is forbidden or nearly so: its Kane energy 2|p|²/m is under 0.01 eV. The first transition at that point whose mean Kane energy is 1 eV or more lies 0.54 eV higher.", "Direct absorption that is under 1 per μm, but can still matter in a thick piece, begins at the least direct gap of 2.70 eV.", "Some polarisation reaches 1 per μm at 3.14 eV, and at 3.65 eV all of them do, a spread of 0.50 eV. By axis, it is first reached at 3.14 eV across c and 3.65 eV along c.", "Up to 10 eV, the mean ε₂, smoothed by 0.1 eV, has peaks of 7.4 at 7.2 eV and 8.6 at 8.2 eV.", "The mean index rises by 0.0873 from 656 to 486 nm, for an Abbe number of 15.9, which doesn't count, since the crystal absorbs at or near those wavelengths.", "Sunlight (AM1.5G) offers 4.0 mA/cm² above the band gap of 2.70 eV, of which a film 500 nm thick on a mirror, with no reflection at its front, absorbs 1.4. With only the radiative loss of a perfect absorber with that gap, a film's efficiency would be 3.0%.", "The remaining notes are on the crystal's structure and ground state.", "The crystal lies 41 meV per atom above another structure of this formula, one from the Materials Project in space group P2_1/c."]}, "run_times": {"this_property": ["HSE06 single point with band energies (13 atoms, 36 k-points, bands at 2 k-points): 16 s on 16 vCPUs (AMD EPYC).", "r²SCAN+rVV10 single point with independent-particle optics (13 atoms, 108 k-points, 119 bands, k·p interpolation between the k-points): 49 s on 4 vCPUs (AMD EPYC).", "r²SCAN+rVV10 single point with independent-particle optics (13 atoms, 108 k-points, 1 k-point for the optics, 38 empty bands): 25 s on 4 vCPUs (AMD EPYC).", "Together these used 9.2 vCPU-minutes."]}}